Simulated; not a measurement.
{"formula": "ThPtSi", "space_group": "I4_1md", "property": "relaxed structure and formation energy", "method": {"name": "r²SCAN", "program": "our DFT code", "known_error": "On alloys and other crystals with few anions or none in our tests, it missed measured formation enthalpies by 0.05 eV per atom and volumes by 1.5% on average. Its competing phases and elements may have used any of our builds. Put on one zero, their energies agreed within 0.13 meV per atom in nine of ten, but about one magnetic run in fifty ended in another state."}, "notes": ["A learned potential took the relaxation's first steps, and DFT finished it. No distortion of lower symmetry was looked for, except any that an order of spins or orbitals brings, so the crystal may be unstable against one.", "The values with spin–orbit coupling rest on a further run, with no atom moved. All the others leave it out. In our tests on ThN and ThTe, the coupling raised the formation energy by 0.01 eV per atom in our DFT code, but by 0.06 and 0.03 in VASP.", "The hull is built from a list of measured and predicted phases of these elements, in the same method. Most of those were relaxed by a learned potential and then loosely by DFT, which in a few left the potential's cell as it was.", "In our tests the cohesive energies of 22 transition metals missed by 0.4 eV per atom on average, and a compound carries its elements' errors in proportion.", "In our tests the cohesive energies of Th to Cm missed by up to 1 eV per atom.", "The states at the Fermi level are averaged over about 0.1 eV.", "The formation energy is relative to fcc Th, fcc Pt and diamond Si.", "The relaxed crystal is itself among the listed phases, one from the Materials Project.", "Thorium has no stable isotope, so this crystal is radioactive."], "structure": {"cell": {"a": 4.172, "c": 14.723}, "sites": [["Th", "4a", 0, 0, 0], ["Pt", "4a", 0, 0, 0.414], ["Si", "4a", 0, 0, 0.5808]], "relaxed_in": "r²SCAN", "before_relaxation": {"source": "a calculated one from the Materials Project", "space_group": "I4_1md", "cell": {"a": 4.17, "c": 14.737}, "sites": [["Th", "4a", 0, 0, 0], ["Pt", "4a", 0, 0, 0.414], ["Si", "4a", 0, 0, 0.5804]]}}, "values": {"formation_energy_eV_per_atom": -1.264, "energy_above_hull_meV_per_atom": 0, "cohesive_energy_eV_per_atom": 6.69, "band_gap_eV": 0.0, "states_at_fermi_level_per_eV_per_atom": 0.71, "unenhanced_sommerfeld_coefficient_mJ_per_K2_per_mol_of_atoms": 1.67, "density_g_per_cm3": 11.8, "volume_Å3_per_atom": 21.35, "magnetic_order": "none", "formation_energy_with_spin_orbit_eV_per_atom": -1.277, "band_gap_with_spin_orbit_eV": 0.0, "states_at_fermi_level_with_spin_orbit_per_eV_per_atom": 0.71, "dimensions_of_bonding": 3, "is_polar": true, "nearest_neighbours_Å": {"Pt–Si": 2.42, "Th–Si": 3.18}, "neighbours": {"Th": "6 Si (4 at 3.18 and 2 at 3.25 Å) and 6 Pt (2 at 3.19 and 4 at 3.21 Å)", "Pt": "3 Si (2 at 2.42 and 1 at 2.45 Å) and 6 Th (2 at 3.19 and 4 at 3.21 Å)", "Si": "3 Pt (2 at 2.42 and 1 at 2.45 Å) and 6 Th (4 at 3.18 and 2 at 3.25 Å)"}, "lowest_mixture_of_other_formulas": [{"formula": "Th3Pt4Si4", "space_group": "Immm", "share_of_atoms": 0.458, "formation_energy_eV_per_atom": -1.223, "structure_is_from": "Alexandria"}, {"formula": "Th3Pt2Si4", "space_group": "C2/m", "share_of_atoms": 0.375, "formation_energy_eV_per_atom": -1.138, "structure_is_from": "Alexandria"}, {"formula": "ThPt", "space_group": "Cmcm", "share_of_atoms": 0.167, "formation_energy_eV_per_atom": -1.308, "structure_is_from": "the Materials Project"}], "energy_above_that_mixture_meV_per_atom": -59}, "notes_on_the_results": {"notes": ["Another structure of this formula, one from Alexandria in space group P-6m2, lies 14 meV per atom above the crystal.", "No lower state came from starting with parallel or opposed spins."]}, "run_times": {"relaxation_and_ground_state": ["Our DFT code, r²SCAN single point, 10 runs: from 6 s (6 atoms, 243 k-points, light settings) to 99 s (24 atoms, 72 k-points, spin-polarised, light settings) on 4 vCPUs, summing to 4.4 min.", "Our DFT code, r²SCAN relaxation (6 atoms, 400 k-points, 6 steps): 35 s on 4 vCPUs (Intel Xeon Platinum 8259CL).", "Our DFT code, r²SCAN single point with band energies (6 atoms, 400 k-points, bands at 172 k-points): 22 s on 4 vCPUs (Intel Xeon 6975P-C).", "Our DFT code, r²SCAN single point with density of states (6 atoms, 147 k-points, 1,176-point k-mesh for the density of states): 12 s on 4 vCPUs (Intel Xeon 6975P-C).", "Our DFT code, r²SCAN+SOC single point with density of states (6 atoms, 147 k-points, 1,176-point k-mesh for the density of states): 34 s on 4 vCPUs (AMD EPYC 9R45).", "Together these used 24 vCPU-minutes."]}}